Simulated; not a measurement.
{"series": "Interstitial H at the dislocations of ZnS", "what_changes": "the dislocation", "about": "These values are gathered from the members' own records, and the series may have further members that aren't given here. A pair of members is compared in the methods that have both. The methods disagree on it if two put it in opposite orders, each by more than any stated margin, and it's otherwise too close to tell if one is within that margin. Signs are counted likewise. A percentage is null where the mean size is within the margin. Agreement between methods doesn't show that they're right.", "quantities": [{"quantity": "the binding energy at the best place found, with the Fermi level at mid-gap unless a note says otherwise, in eV (positive for attraction)", "methods_and_checks": ["Plane-wave PAW DFT, on periodic arrays of dislocations 1 to 4 nm apart. r²SCAN relaxed the structures, and the other methods are single points. This kind of calculation missed its small check against measurements. In Si, r²SCAN binds neutral O 44% and neutral B 90% more strongly than measured, and neutral Au 53% more weakly, though measurements average over sites. A weaker check of sites, mostly against images of nitride alloys, passed with 9 of 10: in eight cases in GaN, AlN and diamond (four from one experiment) r²SCAN puts the solute on the observed side of the core, as its size alone would, and in GaN it picks the dislocation that gathers more Al, but not the one that gathers more Mg. Binding energies in other hosts, and the charge levels, are unchecked."], "members": [{"member": "30° Shockley partial (S core)", "note": "Its charge is +1 at the core and +1 in the perfect crystal. Its record lists doubts.", "r²SCAN": 2.08, "HSE06": 2.14, "dielectric-dependent r²SCAN hybrid": 2.16}, {"member": "30° Shockley partial (Zn core)", "note": "Its charge is −1 at the core and +1 in the perfect crystal. Its record lists doubts.", "r²SCAN": 1.63, "HSE06": 1.26, "dielectric-dependent r²SCAN hybrid": 1.5}, {"member": "perfect screw dislocation (shuffle set)", "note": "Its charge is +1 at the core and +1 in the perfect crystal. Its record lists doubts.", "r²SCAN": 1.0, "HSE06": 0.87, "dielectric-dependent r²SCAN hybrid": 1.0}], "agreement": {"margin": 0.03, "all methods": {"on_each_member's_sign": {"agree": 3, "disagree": 0}, "on_each_pair's_order": {"agree": 3, "disagree": 0}}, "HSE06 against r²SCAN": {"on_each_member's_sign": {"agree": 3, "disagree": 0}, "on_each_pair's_order": {"agree": 3, "disagree": 0}, "mean_difference": -0.147, "mean_absolute_difference_as_percent_of_the_mean_size": 11.9, "mean_absolute_difference_in_changes_between_members_as_percent_of_their_mean_size": 39.8}, "dielectric-dependent r²SCAN hybrid against r²SCAN": {"on_each_member's_sign": {"agree": 3, "disagree": 0}, "on_each_pair's_order": {"agree": 3, "disagree": 0}, "mean_difference": -0.0167, "mean_absolute_difference_as_percent_of_the_mean_size": 4.5, "mean_absolute_difference_in_changes_between_members_as_percent_of_their_mean_size": 19.4}}}]}